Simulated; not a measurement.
{"formula": "Rb2CuScCl6", "space_group": "Fm-3m", "property": "orbital make-up of the electronic states", "method": {"name": "r²SCAN+rVV10, with Löwdin's projections of the states", "program": "our DFT code", "known_error": "In our tests on 61 crystals, our DFT code and VASP agreed within 0.05 eV on a centre and 1 point on a share nine times in ten, but another choice of orbitals often changes a share by 10 to 60% of itself, and typically moves a centre by 0.1 eV, or by 0.3 for an early metal's d and 0.7 for a metal's p."}, "notes": ["Our DFT code projects the states on free atoms' orbitals, made orthogonal by Löwdin's method, and our own script averages over energy, so counts and shares are approximate.", "A shell's centre is the mean energy of the middle 80% of its filled states, over all its element's atoms, and its marks are the means around their 10% and 90% points. Its count includes its share of the bonds, so a formally empty shell has one too.", "Energies are from the valence-band top, and states are counted down to −12 eV, or −17 for Rb 4p, Sc 3d and Cl 3p. A shell may have gaps between its marks, so its centre is a mean and needn't be a level. Weight in a distant band can pull a mark far out, and the centre too.", "The shares of the highest filled and the lowest empty state are means over any states that are degenerate with them. Those within 0.3 eV can differ, since a flatter band nearby can outweigh that state.", "The rest of the states lies in shells that aren't named, such as most elements' outer s, or in no orbital, as between the atoms. Most metals' empty p shells aren't projected on, so their neighbours' counts and shares take in part of that weight.", "The d shell of Sc is wide enough to take in part of the neighbours' states, so its weight in the filled states can be too high.", "These states are calculated without spin–orbit coupling, which would split Rb 4p.", "The remaining notes are on the crystal's structure and ground state.", "r²SCAN binds monovalent Cu in halides too weakly against divalent Cu and the metal, by 0.3 to 0.5 eV for each Cu atom in our tests against measurement. So it makes the real CuCl, CuBr and CuI unstable, and halides with less Cu too stable.", "r²SCAN+rVV10 puts Cu's and Ag's filled d levels too high, so such a compound's gap is typically 1 to 2 eV too narrow, and can close."], "structure": {"cell": {"a": 9.957}, "sites": [["Rb", "8c", 0.25, 0.25, 0.25], ["Cu", "4a", 0, 0, 0], ["Sc", "4b", 0.5, 0.5, 0.5], ["Cl", "24e", 0.2506, 0, 0]], "relaxed_in": "r²SCAN+rVV10", "starting_structure": "a calculated one from the Open Quantum Materials Database"}, "values": {"filled_shells": {"Rb 4p": {"electrons_per_atom": 6.0, "centre_eV": -10.82, "lower_mark_eV": -10.9, "upper_mark_eV": -10.8}, "Cu 3d": {"electrons_per_atom": 9.8, "centre_eV": -0.53, "lower_mark_eV": -2.3, "upper_mark_eV": -0.1}, "Sc 3d": {"electrons_per_atom": 1.6, "centre_eV": null, "lower_mark_eV": null, "upper_mark_eV": -1.7}, "Cl 3p": {"electrons_per_atom": 5.6, "centre_eV": -3.81, "lower_mark_eV": -5.2, "upper_mark_eV": -2.7}}, "shares_within_0.3_eV_of_the_valence_band_top_percent": {"Cu 3d": 82, "Cl 3p": 11, "Sc 3d": 3, "the rest": 3}, "shares_within_0.3_eV_of_the_conduction_band_bottom_percent": {"Sc 3d": 86, "Cl 3p": 9, "the rest": 4}, "shares_of_the_highest_filled_state_percent": {"Cu 3d": 80, "Cl 3p": 18, "the rest": 2}, "shares_of_the_lowest_empty_state_percent": {"Sc 3d": 84, "Cl 3p": 9, "Cu 3d": 2, "the rest": 5}}, "ground_state": {"method": "r²SCAN+rVV10", "program": "our DFT code", "energy_above_hull_meV_per_atom": 16, "magnetic_order": "none"}, "notes_on_the_results": {"notes": ["Part of Sc 3d lies far down, among the s bands, which pull its lower mark down to −13.1 eV, and can pull its centre too, which comes out at −4.87 eV, so neither is given as a value.", "The highest energy at which Rb 4p holds most of the states is −10.74 eV, and the next band begins 4.15 eV above that."]}, "run_times": {"this_property": ["Our DFT code, r²SCAN+rVV10 single point with density of states (10 atoms, 5×5×5 k-mesh, 10×10×10 k-mesh for the density of states): 12 s on 16 vCPUs (Intel Xeon)."]}}